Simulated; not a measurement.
{"formula": "CaCu3O4", "space_group": "Pm-3n", "property": "effective masses", "method": {"name": "r²SCAN without spin–orbit coupling or phonons, as the bare bands' conductivity masses, averaged over each edge's carriers at 300 K", "program": "The DFT code and BoltzTraP2 26.3.1", "known_error": "We have no test on magnets, whose masses depend strongly on the functional."}, "notes": ["The distance to the next band is the least at one k-point, among the states within 0.1 eV of the edge.", "The masses are averaged over magnetic domains.", "The moments are held in their order, which a real crystal may have lost at 300 K. Another order, even of nearly the same energy, can halve or double a heavy mass.", "The remaining notes are on the crystal's structure and ground state.", "r²SCAN can choose the wrong magnetic order, or give one to a crystal that really has none."], "caution": "Some of these results are doubtful; see the notes after them.", "structure": {"cell": {"a": 5.544}, "sites": [["Ca", "2a", 0, 0, 0], ["Cu", "6c", 0.25, 0, 0.5], ["O", "8e", 0.25, 0.25, 0.25]], "relaxed_in": "r²SCAN", "starting_structure": "a calculated one from the Materials Project"}, "values": {"electron_mass_mₑ": 1.8, "electron_density_of_states_mass_mₑ": 2.6, "effective_density_of_conduction_states_at_300_K_per_cm3": 1e+20, "distance_to_the_next_conduction_band_of_its_spin_eV": 0.0, "hole_mass_mₑ": 2.4, "hole_density_of_states_mass_mₑ": 4.7, "effective_density_of_valence_states_at_300_K_per_cm3": 2.5e+20, "distance_to_the_next_valence_band_of_its_spin_eV": 0.09}, "ground_state": {"method": "r²SCAN", "program": "dft", "energy_above_hull_meV_per_atom": 0, "magnetic_order": "antiferromagnetic"}, "notes_on_the_results": {"notes": ["The gap of these bands, 0.20 eV, is well under HSE06's, 2.40, but HSE06 can overstate the gaps of such compounds, so either may be the nearer.", "The magnetic cell is twice as large as the crystal's primitive cell. That folds the bands, so the next band can be the same one, brought from another wavevector.", "The remaining notes are on the crystal's structure and ground state.", "In its magnetic order, a distortion strains the crystal by up to 0.2% and shifts atoms by up to 0.03 Å, which is averaged out in the structure that is given.", "Without a U, the gap in r²SCAN of a compound with moments on an open d shell can be several times too narrow."]}, "run_times": {"this_property": ["r²SCAN single point with band energies, 8 runs (32 atoms, 128 k-points, spin-polarised): from 36 s (bands at 20 k-points) to 6.2 min (bands at 256 k-points) on 16 vCPUs, summing to 15 min.", "BoltzTraP2, band interpolation and Boltzmann transport (32 atoms, 14 bands, 464 irreducible k-points): 16 s on 4 vCPUs (AMD EPYC).", "Together these used 4.1 vCPU-hours."]}}